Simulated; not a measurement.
{"formula": "SnGeTe2", "space_group": "Pm", "property": "Bader charges", "method": {"name": "r²SCAN+rVV10, with Bader's analysis of the density", "program": "our DFT code", "known_error": "In our tests on over 100 crystals, our DFT code's and VASP's mean charges of an element differed by 0.01 e in the median, and by about 0.3 e at most, in perchlorates, where our DFT code's match a calculation with all the electrons."}, "notes": ["Sites are numbered by element in the order of the structure's list, and are given only where an element's atoms differ by 0.05 e or more.", "A Bader charge is not an oxidation state: in a salt it's usually smaller, and in an alloy it also counts how the atoms share the space.", "Our own script averages the atoms' charges, and gives any maximum of the density on a bond between two like atoms of a non-metal or metalloid to those atoms.", "The values leave out spin–orbit coupling.", "The remaining notes are on the crystal's structure and ground state.", "With spin–orbit coupling a gap in r²SCAN+rVV10 is usually too narrow, so it needn't be nearer the real one than the gap without."], "caution": "The crystal's structure or ground state is in some doubt; see the notes after the results.", "structure": {"cell": {"a": 4.478, "b": 4.32, "c": 6.234, "beta": 92.43}, "sites": [["Sn", "1a", 0, 0, 0], ["Ge", "1b", 0.4589, 0.5, 0.5198], ["Te", "1a", 0.0429, 0, 0.4858], ["Te", "1b", 0.5253, 0.5, 0.9706]], "relaxed_in": "r²SCAN+rVV10", "starting_structure": "an ordered model of a disordered alloy, made by putting other elements into a structure from the Materials Project or the Crystallography Open Database and relaxing it with the learned potential PET-OMat"}, "values": {"mean_charges_e": {"Sn": 0.67, "Ge": 0.41, "Te": -0.54}, "charges_of_unlike_sites_e": {"Te1": -0.5, "Te2": -0.58}, "mean_basin_volumes_Å3": {"Sn": 25.0, "Ge": 22.9, "Te": 36.3}}, "ground_state": {"method": "r²SCAN+rVV10", "program": "our DFT code", "energy_above_hull_meV_per_atom": 34, "magnetic_order": "none"}, "notes_on_the_results": {"notes": ["The remaining notes are on the crystal's structure and ground state.", "In r²SCAN+rVV10, a gap as narrow as this crystal's is often half the real one, or less."]}, "run_times": {"this_property": ["Our DFT code, r²SCAN+rVV10 single point with Bader charges (4 atoms, 336 k-points): 19 s on 4 vCPUs (AMD EPYC)."]}}